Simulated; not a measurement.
{"formula": "ZnHfN2", "space_group": "P3m1", "property": "surface energy and band edges", "of": {"face": "(1 1 -2 0)", "termination": "ZnHfN2, with ZnHfN2 at 1.62 Å beneath it as cut"}, "method": {"name": "r²SCAN on a slab, with HSE06 for the band edges that are marked so", "program": "dft", "known_error": "In our tests on ten faces, ionisation energies were on average 0.4 eV off in HSE06 and 0.8 in r²SCAN, and up to 1.1 and 1.7 too low (MgO), and seven faces' affinities 0.3 and 0.4 eV off on average, and up to 0.9 and 1.2; the surface energy is untested."}, "notes": ["The band edges are the crystal's own, and leave out the face's states in the gap.", "The Hf–Hf and Zn–Hf pairs were taken for bonds by their distances alone. Here those atoms are at most weakly bonded to each other, so those pairs are better read as contacts.", "The slab is bare and stoichiometric. A learned potential (PET-OMat) chose its cut and starting positions, from which r²SCAN relaxed it, with its middle held. A reconstruction may have been missed.", "The values leave out spin–orbit coupling.", "The remaining notes are on the crystal's structure and ground state.", "The gap in r²SCAN is typically 20 to 30% too narrow, by our tests."], "caution": "The crystal's structure or ground state is in some doubt; see the notes after the results.", "structure": {"cell": {"a": 3.246, "c": 5.281}, "sites": [["Zn", "1a", 0, 0, 0], ["Hf", "1b", "1/3", "2/3", 0.4493], ["N", "1a", 0, 0, 0.6345], ["N", "1c", "2/3", "1/3", 0.1946]], "relaxed_in": "r²SCAN", "starting_structure": "a calculated one from the Materials Project", "slab": {"atoms": 44, "thickness_A": 17.9, "surface_cell": {"a": 5.28, "b": 5.62, "gamma": 90.0}}}, "values": {"surface_energy_J_per_m2": 1.71, "ionisation_energy_eV": 4.31, "electron_affinity_eV": 1.67, "ionisation_energy_hse06_eV": 4.64, "electron_affinity_hse06_eV": 1.28, "gap_at_face_eV": 2.42, "empty_surface_states_below_conduction_bottom_eV": 0.23, "tensile_surface_stress_averaged_over_directions_N_per_m": 0.5, "outer_atoms_move_out_from_slab_middle_A": {"N": {"least": -0.11, "greatest": 0.08}, "Zn": 0.17, "Hf": -0.19}}, "ground_state": {"method": "r²SCAN", "program": "dft", "energy_above_hull_meV_per_atom": 0, "magnetic_order": "none"}, "notes_on_the_results": {"notes": ["The cut breaks 13.5 Hf–Hf (3.25 Å), 13.5 Hf–N (2.11 to 2.31 Å), 6.7 Zn–Hf (3.02 Å) and 6.7 Zn–N (2.14 Å) bonds per nm², for the two new faces together.", "The remaining notes are on the crystal's structure and ground state.", "Learned potentials relaxed some other structures of this formula and put them higher, and DFT didn't calculate them, so one may still be lower."]}, "run_times": {"this_property": ["The learned potential PET-OMat, first guess at the structure, which DFT may not use (4 atoms): 12 s on 4 vCPUs (Intel Xeon).", "The learned potential PET-OMat, screening and relaxations of candidate slabs, 5 runs (at most 128 atoms): from 30 s (1 face) to 3.1 min (12 faces) on 16 vCPUs, summing to 6.1 min.", "r²SCAN single point, 11 runs: from 21 s (8 atoms, 2,210 k-points) to 2.9 min (48 atoms, 85 k-points, cell with vacuum) on 16 vCPUs (AMD EPYC), summing to 13 min.", "r²SCAN single point, 10 runs: from 6 s (4 atoms, 240 k-points) to 1.7 min (4 atoms, 4,131 k-points) on 4 vCPUs, summing to 6.3 min.", "r²SCAN relaxation in a fixed cell, 5 runs (cell with vacuum): from 15 s (24 atoms, 15 k-points, 6 steps) to 88 s (32 atoms, 84 k-points, 6 steps) on 16 vCPUs, summing to 3.6 min.", "HSE06 single point with band energies, 2 runs (4 atoms, 240 k-points, bands at 1 k-point): 9 to 12 s each on 16 vCPUs.", "r²SCAN single point with band energies, 2 runs (4 atoms, bands at 1 k-point): 5 s (196 k-points) and 7 s (240 k-points) on 4 vCPUs (AMD EPYC).", "r²SCAN single point with band energies (44 atoms, 16 k-points, bands at 38 k-points, cell with vacuum): 60 s on 16 vCPUs (AMD EPYC).", "HSE06 single point, 2 runs (cell with vacuum): 7.3 min (24 atoms, 28 k-points) and 8.3 min (28 atoms, 9 k-points) on 16 vCPUs.", "Together these used 11 vCPU-hours.", "These runs were for 5 cuts of its faces together."]}}